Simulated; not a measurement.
{"formula": "Tc3Pt", "space_group": "P6_3/mmc", "property": "Bader charges", "method": {"name": "r²SCAN, with Bader's analysis of the density", "program": "our DFT code", "known_error": "In our tests on over 100 crystals, our DFT code's and VASP's mean charges of an element differed by 0.01 e in the median, and by about 0.3 e at most, in perchlorates, where our DFT code's match a calculation with all the electrons."}, "notes": ["A Bader charge is not an oxidation state: in a salt it's usually smaller, and in an alloy it also counts how the atoms share the space.", "Our own script averages the atoms' charges, and gives any maximum of the density on a bond between two like atoms of a non-metal or metalloid to those atoms.", "Electrons between the atoms, as in an electride, count as an atom's unless the density has a maximum there.", "The values leave out spin–orbit coupling."], "values": {"mean_charges_e": {"Tc": 0.33, "Pt": -0.99}, "mean_basin_volumes_Å3": {"Tc": 13.3, "Pt": 17.5}}, "structure": {"cell": {"a": 5.514, "c": 4.363}, "sites": [["Tc", "6h", 0.8425, 0.685, 0.25], ["Pt", "2c", "1/3", "2/3", 0.25]], "relaxed_in": "r²SCAN", "starting_structure": "a calculated one from the Materials Project"}, "ground_state": {"method": "r²SCAN", "program": "our DFT code", "energy_above_hull_meV_per_atom": 0, "magnetic_order": "none"}, "run_times": {"this_property": ["Our DFT code, r²SCAN single point with Bader charges (8 atoms, 972 k-points): 37 s on 4 vCPUs (Intel Xeon)."]}}